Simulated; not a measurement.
{"formula": "Zr6C5N", "space_group": "C2/m", "property": "relaxed structure and formation energy", "method": {"name": "r²SCAN", "program": "dft", "known_error": "On alloys and other crystals with few anions or none in our tests, it missed measured formation enthalpies by 0.05 eV per atom and volumes by 1.5% on average. Its competing phases and elements may have used one too. Put on one zero, their energies agreed within 0.13 meV per atom in nine of ten, but about one magnetic run in fifty ended in another state."}, "notes": ["A learned potential took the relaxation's first steps, and DFT finished it. No distortion of lower symmetry was looked for, except any that an order of spins or orbitals brings, so the crystal may be unstable against one.", "The hull is built from a list of measured and predicted phases of these elements, in the same method. Most of those were relaxed by a learned potential and then loosely by DFT, which in a few left the potential's cell as it was.", "In our tests the cohesive energies of 22 transition metals missed by 0.4 eV per atom on average, and a compound carries its elements' errors in proportion.", "The states at the Fermi level are averaged over about 0.1 eV.", "A label such as Zr1 counts that element's sites, in the structure's order.", "The formation energy is relative to ω-Zr (lower in r²SCAN than its usual form), graphite and N₂ molecules.", "Our list of phases has no other structure of this formula, so none was compared."], "structure": {"cell": {"a": 5.745, "b": 9.954, "c": 5.745, "beta": 109.45}, "sites": [["Zr", "4i", 0.2503, 0, 0.7507], ["Zr", "8j", 0.2499, 0.1667, 0.2497], ["C", "2a", 0, 0, 0], ["C", "4g", 0, 0.333, 0], ["C", "4h", 0, 0.1671, 0.5], ["N", "2d", 0, 0.5, 0.5]], "relaxed_in": "r²SCAN", "before_relaxation": {"source": "a calculated one from the Alexandria database", "space_group": "C2/m", "cell": {"a": 5.768, "b": 9.985, "c": 5.764, "beta": 109.48}, "sites": [["Zr", "4i", 0.2503, 0, 0.7507], ["Zr", "8j", 0.2499, 0.1667, 0.2497], ["C", "2a", 0, 0, 0], ["C", "4g", 0, 0.3331, 0], ["C", "4h", 0, 0.167, 0.5], ["N", "2d", 0, 0.5, 0.5]]}}, "values": {"formation_energy_eV_per_atom": -1.196, "energy_above_hull_meV_per_atom": 0, "cohesive_energy_eV_per_atom": 7.61, "band_gap_eV": 0.0, "states_at_fermi_level_per_eV_per_atom": 0.15, "unenhanced_sommerfeld_coefficient_mJ_per_K2_per_mol_of_atoms": 0.36, "density_g_per_cm3": 6.66, "volume_Å3_per_atom": 12.91, "magnetic_order": "none", "dimensions_of_bonding": 3, "is_polar": false, "nearest_neighbours_Å": {"Zr–C": 2.34, "Zr–N": 2.35}, "neighbours": {"Zr1": "5 C (1 at 2.34 and 4 at 2.35 Å), 1 N at 2.35 Å and 12 Zr (3 at 3.31 and 9 at 3.32 Å) [ZrC₅N octahedron]", "Zr2": "5 C (3 at 2.34 and 2 at 2.35 Å), 1 N at 2.35 Å and 12 Zr (2 at 3.31 and 10 at 3.32 Å) [ZrC₅N octahedron]", "C1": "6 Zr (2 at 2.34 and 4 at 2.35 Å)", "C2": "6 Zr (4 at 2.34 and 2 at 2.35 Å)", "C3": "6 Zr (2 at 2.34 and 4 at 2.35 Å)", "N": "6 Zr at 2.35 Å"}, "lowest_mixture_of_other_formulas": [{"formula": "Zr5C4N", "space_group": "Immm", "share_of_atoms": 0.833, "formation_energy_eV_per_atom": -1.232, "structure_is_from": "Alexandria"}, {"formula": "ZrC", "space_group": "Fm-3m", "share_of_atoms": 0.167, "formation_energy_eV_per_atom": -1.003, "structure_is_from": "the Materials Project"}], "energy_above_that_mixture_meV_per_atom": -2}, "notes_on_the_results": {"notes": ["The relaxed crystal is itself among the listed phases, one from Alexandria.", "No lower state came from starting with parallel spins."]}, "run_times": {"relaxation_and_ground_state": ["The learned potential PET-MAD, first guess at the structure, which DFT may not use (12 atoms): 11 s on 4 vCPUs (AMD EPYC).", "r²SCAN single point, 5 runs (12 atoms): from 6 s (4×4×4 k-mesh, spin-polarised) to 50 s (576 k-points) on 4 vCPUs (Intel Xeon), summing to 1.7 min.", "r²SCAN relaxation (12 atoms, 294 k-points, 5 steps): 4 s on one H100 GPU.", "r²SCAN relaxation (12 atoms, 576 k-points, 4 steps): 70 s on 4 vCPUs (Intel Xeon Platinum 8488C).", "r²SCAN single point with band energies (12 atoms, 288 k-points, bands at 454 k-points): 3 s on one H100 GPU.", "Together these used 12 vCPU-minutes and 7 s of an H100."]}}